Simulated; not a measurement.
{"material": "amorphous B₀.₇Ga₀.₃O₁.₂₉N₀.₁₄ on GaAs", "family": "amorphous insulators on silicon, germanium and other cubic channels", "design": {"channel": "GaAs", "host": "B", "guest": "Ga", "share": 0.3, "nitrogen": 0.1}, "what": "one periodic stack of amorphous B₀.₇Ga₀.₃O₁.₂₉N₀.₁₄ and GaAs(001), with two interfaces", "formula": "Ga69As40B48N11O99", "method": "A stack is periodic, with two abrupt interfaces on GaAs(001), and has no native oxide, interlayer, hydrogen or fixed charge. Both of the channel's faces end in Ga. The insulator has just enough extra anions to take the electrons of the faces' cut bonds. The insulator was melted and quenched between the faces by the learned potential PET-MAD, with every mass set to 25 u, under restraints that keep the channel whole, its back bonds free of anions, the anions apart and the film unpolarised. Then r²SCAN relaxed it for up to about eight steps at one k-point, with the channel's inner planes held, and lined up the two sides by the potentials at their atoms. The insulator's edges are medians over 6 cells of the glass alone, which PET-MAD quenched and r²SCAN relaxed. They are from PBE0 with 1/ε∞ of exact exchange, in one snapshot of PET-MAD's zero-point and 300 K vibrations. The channel's edges are HSE06's at r²SCAN's lattice, with the valence edge raised as spin–orbit coupling raises r²SCAN's. The code is our DFT code, but for the channel's lattice and spin–orbit shift and the glass's ε∞, which are VASP's.", "check_against_measurements": {"summary": "This method failed its check, against internal photoemission from one group on 12 channels and photoemission from seven groups on silicon. Between channels, a change in the insulator's conduction edge over the channel's valence edge was 0.68 eV off (root mean square), where 0.5 was allowed and predicting no change gives 0.70. A change of insulator was 0.69 eV off for electrons, against 0.64, and 0.87 for holes, against 0.92. Without silica, both were about twice as far off as predicting no change. Against internal photoemission, the conduction edges of insulators other than silica lay 0.5 eV too low on silicon, on average, and 0.5 eV too high on germanium. Barriers for holes were 0.7 eV too high on average, and Al₂O₃'s and HfO₂'s on silicon 0.9 to 2.3 eV too high. Nine of the alloy channels weren't compared, SiGe among them. The channel's gap, which the barrier for electrons subtracts, is unchecked, as are the density, the permittivity and the bonds.", "properties": {}}, "caveats": ["The potential feels no long-range field, and it sets where the ions near the interface end up, and so the interface's dipole. Melting eight pairs again in r²SCAN moved their mean barriers by up to 0.7 eV, and the standard errors leave that out.", "A stack has a gap if r²SCAN gives it over 0.3 eV at its one k-point. The others are averaged in, and the mean is unsound if they are the majority.", "By our own rule, a cell is partly crystallised if its cations' strongest Bragg peak is over half a perfect crystal's. Glassy ones have 0.15 to 0.4 of it, and some lie between.", "The hybrid's gaps of these glasses can miss those of real films by about 2 eV either way. Silica's is 9.9 eV against a measured 8.9 (Afanas'ev and Stesmans, 2000)."], "this_stack": {"electron_barrier_ev": 2.016, "hole_barrier_ev": 3.905, "r2scan_gap_at_one_k_point_ev": 1.854}, "mean_of_all_stacks": {"electron_barrier_ev": 2.097, "hole_barrier_ev": 3.828, "percent_with_a_gap": 80.0}, "partly_crystallised": false, "strongest_bragg_peak_of_the_cations": 0.188, "mean_atom_of_the_channel_faces": {"bonds_to_insulator_anions": 2.062, "bonds_to_insulator_cations": 0.125, "bonds_along_the_face": 0.0, "share_with_under_four_bonds": 0.062}, "largest_force_left_ev_angstrom": 0.059, "quench_ps": 13.8, "structure_from_learned_potential": {"lattice_angstrom": [[11.336, 0.0, 0.0], [0.0, 11.336, 0.0], [0.0, 0.0, 36.07]], "sites_fractional": [["Ga", 0.9949, 0.9922, 0.3904], ["Ga", 0.2684, 0.271, 0.4031], ["Ga", 0.0542, 0.5442, 0.401], ["Ga", 0.2589, 0.753, 0.3925], ["Ga", 0.4738, 0.9747, 0.3845], ["Ga", 0.7579, 0.2363, 0.3956], ["Ga", 0.4798, 0.4767, 0.3874], ["Ga", 0.7626, 0.7549, 0.3843], ["As", 0.1342, 0.3827, 0.3597], ["As", 0.3641, 0.131, 0.3559], ["As", 0.1292, 0.8742, 0.3533], ["As", 0.377, 0.6253, 0.352], ["As", 0.6317, 0.3664, 0.3553], ["As", 0.875, 0.1215, 0.3522], ["As", 0.6274, 0.8768, 0.3494], ["As", 0.895, 0.6213, 0.3546], ["Ga", 0.0051, 0.2551, 0.3169], ["Ga", 0.248, 0.0034, 0.3144], ["Ga", 0.0031, 0.7515, 0.3139], ["Ga", 0.2487, 0.4983, 0.3148], ["Ga", 0.4996, 0.2484, 0.3155], ["Ga", 0.7522, 0.0038, 0.3122], ["Ga", 0.5019, 0.7474, 0.3127], ["Ga", 0.7549, 0.5, 0.3162], ["As", 0.125, 0.125, 0.275], ["As", 0.375, 0.375, 0.275], ["As", 0.125, 0.625, 0.275], ["As", 0.375, 0.875, 0.275], ["As", 0.625, 0.125, 0.275], ["As", 0.875, 0.375, 0.275], ["As", 0.625, 0.625, 0.275], ["As", 0.875, 0.875, 0.275], ["Ga", 0.0, 0.0, 0.2357], ["Ga", 0.25, 0.25, 0.2357], ["Ga", 0.0, 0.5, 0.2357], ["Ga", 0.25, 0.75, 0.2357], ["Ga", 0.5, 0.0, 0.2357], ["Ga", 0.75, 0.25, 0.2357], ["Ga", 0.5, 0.5, 0.2357], ["Ga", 0.75, 0.75, 0.2357], ["As", 0.125, 0.375, 0.1964], ["As", 0.375, 0.125, 0.1964], ["As", 0.125, 0.875, 0.1964], ["As", 0.375, 0.625, 0.1964], ["As", 0.625, 0.375, 0.1964], ["As", 0.875, 0.125, 0.1964], ["As", 0.625, 0.875, 0.1964], ["As", 0.875, 0.625, 0.1964], ["Ga", 0.0, 0.25, 0.1571], ["Ga", 0.25, 0.0, 0.1571], ["Ga", 0.0, 0.75, 0.1571], ["Ga", 0.25, 0.5, 0.1571], ["Ga", 0.5, 0.25, 0.1571], ["Ga", 0.75, 0.0, 0.1571], ["Ga", 0.5, 0.75, 0.1571], ["Ga", 0.75, 0.5, 0.1571], ["As", 0.125, 0.125, 0.1179], ["As", 0.375, 0.375, 0.1179], ["As", 0.125, 0.625, 0.1179], ["As", 0.375, 0.875, 0.1179], ["As", 0.625, 0.125, 0.1179], ["As", 0.875, 0.375, 0.1179], ["As", 0.625, 0.625, 0.1179], ["As", 0.875, 0.875, 0.1179], ["Ga", 0.9975, 0.0021, 0.0771], ["Ga", 0.2396, 0.258, 0.0797], ["Ga", 0.0043, 0.5042, 0.0771], ["Ga", 0.2504, 0.7441, 0.0776], ["Ga", 0.5074, 0.9954, 0.0794], ["Ga", 0.7501, 0.2521, 0.0782], ["Ga", 0.5017, 0.4997, 0.0781], ["Ga", 0.7432, 0.759, 0.0788], ["As", 0.1349, 0.3893, 0.0361], ["As", 0.3706, 0.1217, 0.0491], ["As", 0.1185, 0.8646, 0.0379], ["As", 0.374, 0.6196, 0.0358], ["As", 0.6291, 0.3775, 0.0394], ["As", 0.8751, 0.1337, 0.0377], ["As", 0.635, 0.8915, 0.034], ["As", 0.8656, 0.6312, 0.0401], ["Ga", 0.0021, 0.264, 0.9995], ["Ga", 0.2461, 0.0082, 0.0093], ["Ga", 0.9503, 0.7833, 0.0015], ["Ga", 0.3011, 0.4569, 0.9932], ["Ga", 0.4786, 0.2498, 0.0101], ["Ga", 0.7612, 0.0325, 0.9895], ["Ga", 0.5385, 0.7201, 0.0084], ["Ga", 0.7329, 0.5228, 0.9988], ["O", 0.2938, 0.4468, 0.6733], ["O", 0.6773, 0.4344, 0.741], ["B", 0.7397, 0.5376, 0.5876], ["O", 0.5013, 0.6134, 0.8481], ["B", 0.2359, 0.9654, 0.782], ["Ga", 0.2811, 0.5098, 0.5218], ["O", 0.4617, 0.0671, 0.7046], ["O", 0.8846, 0.3599, 0.9784], ["B", 0.6685, 0.8521, 0.4732], ["O", 0.6326, 0.7412, 0.8144], ["Ga", 0.3905, 0.9287, 0.6845], ["O", 0.7955, 0.5745, 0.5571], ["O", 0.4471, 0.9264, 0.8161], ["B", 0.6029, 0.0075, 0.5147], ["O", 0.4144, 0.7216, 0.9184], ["O", 0.2278, 0.0601, 0.6338], ["O", 0.1045, 0.3657, 0.6628], ["B", 0.8826, 0.6253, 0.9333], ["B", 0.3619, 0.8162, 0.9007], ["B", 0.8877, 0.415, 0.9455], ["Ga", 0.4508, 0.9034, 0.4583], ["B", 0.2257, 0.3553, 0.6568], ["N", 0.7299, 0.1461, 0.4386], ["O", 0.5884, 0.2847, 0.9391], ["O", 0.3831, 0.7825, 0.7086], ["B", 0.6014, 0.2836, 0.6643], ["B", 0.6542, 0.8318, 0.5559], ["O", 0.3918, 0.375, 0.7432], ["B", 0.9003, 0.584, 0.63], ["N", 0.0142, 0.7446, 0.5345], ["O", 0.2295, 0.5035, 0.949], ["O", 0.9629, 0.519, 0.6554], ["O", 0.9401, 0.3894, 0.9139], ["O", 0.0323, 0.8675, 0.9269], ["Ga", 0.1187, 0.7445, 0.619], ["Ga", 0.5113, 0.7945, 0.6197], ["Ga", 0.7784, 0.7377, 0.7931], ["B", 0.7283, 0.8095, 0.6663], ["B", 0.4139, 0.1037, 0.5023], ["O", 0.0824, 0.0787, 0.4221], ["O", 0.7748, 0.796, 0.4657], ["B", 0.7567, 0.5091, 0.7589], ["B", 0.651, 0.056, 0.4485], ["B", 0.995, 0.7948, 0.5022], ["O", 0.4184, 0.9098, 0.6356], ["O", 0.8818, 0.9111, 0.9723], ["B", 0.6049, 0.6705, 0.8425], ["O", 0.0704, 0.5928, 0.7883], ["O", 0.8252, 0.5286, 0.9489], ["B", 0.4448, 0.9599, 0.78], ["Ga", 0.3758, 0.2287, 0.7137], ["O", 0.3427, 0.2052, 0.5026], ["B", 0.1504, 0.1183, 0.7437], ["B", 0.2906, 0.1585, 0.6364], ["O", 0.1598, 0.6543, 0.4166], ["O", 0.8771, 0.8721, 0.4134], ["B", 0.1329, 0.6852, 0.5416], ["O", 0.0142, 0.7661, 0.6972], ["O", 0.8782, 0.6585, 0.8981], ["O", 0.5131, 0.5442, 0.4364], ["O", 0.8151, 0.3781, 0.4706], ["O", 0.8597, 0.6562, 0.833], ["Ga", 0.9546, 0.8818, 0.6645], ["B", 0.1259, 0.6542, 0.763], ["O", 0.2368, 0.9185, 0.8168], ["B", 0.1675, 0.413, 0.5875], ["B", 0.0434, 0.4427, 0.6415], ["O", 0.4325, 0.6435, 0.6149], ["O", 0.1322, 0.142, 0.0085], ["O", 0.8066, 0.8749, 0.6464], ["B", 0.9509, 0.9469, 0.9408], ["O", 0.3391, 0.9631, 0.7613], ["O", 0.97, 0.4981, 0.4422], ["B", 0.1758, 0.9614, 0.6497], ["O", 0.7236, 0.1191, 0.9482], ["O", 0.2223, 0.9256, 0.6843], ["Ga", 0.6349, 0.2325, 0.5312], ["B", 0.6268, 0.595, 0.438], ["O", 0.1262, 0.7767, 0.7564], ["O", 0.252, 0.3674, 0.6137], ["N", 0.2003, 0.2351, 0.4499], ["O", 0.5475, 0.0197, 0.4295], ["B", 0.6237, 0.181, 0.9566], ["O", 0.5943, 0.929, 0.5437], ["O", 0.4088, 0.3568, 0.417], ["O", 0.3105, 0.3976, 0.483], ["O", 0.657, 0.6647, 0.41], ["O", 0.6727, 0.0769, 0.7189], ["O", 0.7026, 0.5482, 0.4638], ["O", 0.0497, 0.1573, 0.726], ["O", 0.1964, 0.6052, 0.734], ["B", 0.8729, 0.8404, 0.4495], ["B", 0.2763, 0.2719, 0.4793], ["O", 0.9774, 0.8459, 0.471], ["B", 0.4954, 0.3672, 0.9444], ["Ga", 0.3582, 0.5926, 0.6564], ["Ga", 0.9449, 0.5235, 0.8115], ["O", 0.4889, 0.4558, 0.9189], ["B", 0.2508, 0.0035, 0.9232], ["O", 0.9434, 0.0533, 0.9267], ["B", 0.5611, 0.0466, 0.7283], ["Ga", 0.8384, 0.1932, 0.4767], ["O", 0.5809, 0.7475, 0.5741], ["O", 0.6299, 0.2815, 0.5779], ["N", 0.234, 0.0522, 0.9596], ["B", 0.7394, 0.1468, 0.6958], ["Ga", 0.061, 0.1414, 0.9041], ["O", 0.6243, 0.4939, 0.5853], ["B", 0.1908, 0.5956, 0.9336], ["O", 0.6077, 0.3717, 0.4876], ["O", 0.9513, 0.6798, 0.6119], ["Ga", 0.5366, 0.4421, 0.7208], ["O", 0.3765, 0.8632, 0.4135], ["O", 0.1786, 0.6852, 0.5763], ["N", 0.0819, 0.9005, 0.6314], ["O", 0.1847, 0.6339, 0.5124], ["O", 0.5648, 0.7929, 0.4709], ["B", 0.6983, 0.7066, 0.7262], ["O", 0.1393, 0.0207, 0.767], ["O", 0.788, 0.5483, 0.6225], ["N", 0.4164, 0.3553, 0.9759], ["O", 0.5457, 0.9946, 0.7619], ["O", 0.63, 0.6308, 0.9798], ["B", 0.9815, 0.3608, 0.8776], ["N", 0.669, 0.9783, 0.4818], ["N", 0.4456, 0.5803, 0.7039], ["O", 0.9977, 0.1937, 0.4715], ["O", 0.6214, 0.7751, 0.6545], ["O", 0.8572, 0.16, 0.7017], ["O", 0.4341, 0.5529, 0.5272], ["B", 0.1556, 0.1421, 0.9708], ["B", 0.3433, 0.8893, 0.833], ["Ga", 0.3052, 0.4952, 0.7245], ["O", 0.5784, 0.736, 0.7284], ["O", 0.2778, 0.2382, 0.6668], ["N", 0.5318, 0.1144, 0.5154], ["O", 0.0654, 0.4497, 0.6034], ["B", 0.9525, 0.0985, 0.7139], ["O", 0.3498, 0.8197, 0.8631], ["B", 0.8065, 0.6526, 0.8671], ["Ga", 0.4633, 0.4155, 0.4651], ["Ga", 0.501, 0.592, 0.57], ["O", 0.7647, 0.7679, 0.7008], ["O", 0.3664, 0.1973, 0.609], ["B", 0.7071, 0.4333, 0.4753], ["O", 0.5644, 0.1361, 0.9866], ["O", 0.9847, 0.4487, 0.8529], ["O", 0.4459, 0.3877, 0.5891], ["O", 0.784, 0.1919, 0.5224], ["O", 0.1977, 0.413, 0.5525], ["Ga", 0.9726, 0.8427, 0.7427], ["O", 0.2173, 0.6815, 0.657], ["B", 0.0534, 0.7514, 0.9304], ["O", 0.5236, 0.2946, 0.695], ["O", 0.1917, 0.0516, 0.8942], ["Ga", 0.4766, 0.5928, 0.8967], ["O", 0.9563, 0.9769, 0.7092], ["O", 0.3695, 0.9994, 0.4883], ["Ga", 0.1819, 0.7608, 0.7027], ["Ga", 0.8783, 0.7107, 0.5642], ["O", 0.869, 0.3505, 0.4078], ["O", 0.693, 0.2073, 0.6663], ["O", 0.0199, 0.2504, 0.8709], ["O", 0.7714, 0.8231, 0.5528], ["B", 0.3643, 0.3154, 0.6017], ["B", 0.8895, 0.4128, 0.4388], ["B", 0.5776, 0.3681, 0.5977], ["N", 0.7565, 0.6343, 0.7525], ["O", 0.3284, 0.9091, 0.9222], ["B", 0.4741, 0.702, 0.7147], ["O", 0.8352, 0.4564, 0.7824], ["O", 0.8711, 0.8583, 0.7791], ["N", 0.1502, 0.6907, 0.9179], ["O", 0.2533, 0.177, 0.741], ["O", 0.5847, 0.363, 0.6374], ["B", 0.0881, 0.1658, 0.4485], ["O", 0.9653, 0.6886, 0.9546], ["O", 0.0903, 0.2229, 0.9514], ["O", 0.6886, 0.6519, 0.8722]]}, "structure_after_r2scan": {"lattice_angstrom": [[11.336, 0.0, 0.0], [0.0, 11.336, 0.0], [0.0, 0.0, 36.07]], "sites_fractional": [["Ga", 0.9876, 0.9854, 0.3902], ["Ga", 0.2618, 0.2672, 0.4017], ["Ga", 0.0453, 0.5431, 0.4005], ["Ga", 0.2518, 0.7488, 0.3916], ["Ga", 0.4679, 0.9713, 0.3839], ["Ga", 0.7512, 0.2306, 0.3952], ["Ga", 0.4735, 0.4736, 0.3863], ["Ga", 0.756, 0.7511, 0.3844], ["As", 0.1296, 0.3818, 0.3597], ["As", 0.3609, 0.1288, 0.3555], ["As", 0.1247, 0.8723, 0.353], ["As", 0.3731, 0.6232, 0.3515], ["As", 0.6278, 0.3645, 0.3554], ["As", 0.8722, 0.1186, 0.3522], ["As", 0.6242, 0.876, 0.3497], ["As", 0.8901, 0.6201, 0.3546], ["Ga", 0.0036, 0.2536, 0.317], ["Ga", 0.2457, 0.001, 0.3142], ["Ga", 0.0004, 0.7491, 0.3137], ["Ga", 0.2455, 0.4958, 0.3145], ["Ga", 0.4973, 0.2464, 0.3153], ["Ga", 0.7503, 0.0016, 0.3121], ["Ga", 0.5, 0.7458, 0.3128], ["Ga", 0.7522, 0.498, 0.3162], ["As", 0.125, 0.125, 0.275], ["As", 0.375, 0.375, 0.275], ["As", 0.125, 0.625, 0.275], ["As", 0.375, 0.875, 0.275], ["As", 0.625, 0.125, 0.275], ["As", 0.875, 0.375, 0.275], ["As", 0.625, 0.625, 0.275], ["As", 0.875, 0.875, 0.275], ["Ga", 0.0, 0.0, 0.2357], ["Ga", 0.25, 0.25, 0.2357], ["Ga", 0.0, 0.5, 0.2357], ["Ga", 0.25, 0.75, 0.2357], ["Ga", 0.5, 0.0, 0.2357], ["Ga", 0.75, 0.25, 0.2357], ["Ga", 0.5, 0.5, 0.2357], ["Ga", 0.75, 0.75, 0.2357], ["As", 0.125, 0.375, 0.1964], ["As", 0.375, 0.125, 0.1964], ["As", 0.125, 0.875, 0.1964], ["As", 0.375, 0.625, 0.1964], ["As", 0.625, 0.375, 0.1964], ["As", 0.875, 0.125, 0.1964], ["As", 0.625, 0.875, 0.1964], ["As", 0.875, 0.625, 0.1964], ["Ga", 0.0, 0.25, 0.1571], ["Ga", 0.25, 0.0, 0.1571], ["Ga", 0.0, 0.75, 0.1571], ["Ga", 0.25, 0.5, 0.1571], ["Ga", 0.5, 0.25, 0.1571], ["Ga", 0.75, 0.0, 0.1571], ["Ga", 0.5, 0.75, 0.1571], ["Ga", 0.75, 0.5, 0.1571], ["As", 0.125, 0.125, 0.1179], ["As", 0.375, 0.375, 0.1179], ["As", 0.125, 0.625, 0.1179], ["As", 0.375, 0.875, 0.1179], ["As", 0.625, 0.125, 0.1179], ["As", 0.875, 0.375, 0.1179], ["As", 0.625, 0.625, 0.1179], ["As", 0.875, 0.875, 0.1179], ["Ga", 0.9981, 0.0007, 0.0769], ["Ga", 0.2401, 0.2571, 0.0793], ["Ga", 0.0063, 0.5011, 0.0774], ["Ga", 0.2503, 0.7436, 0.0773], ["Ga", 0.5072, 0.9953, 0.0797], ["Ga", 0.7521, 0.2502, 0.0784], ["Ga", 0.5006, 0.5014, 0.0784], ["Ga", 0.7434, 0.7575, 0.079], ["As", 0.1359, 0.3884, 0.0351], ["As", 0.3713, 0.1209, 0.0486], ["As", 0.1174, 0.8613, 0.0372], ["As", 0.3724, 0.6169, 0.0353], ["As", 0.6286, 0.3775, 0.0406], ["As", 0.8751, 0.1308, 0.038], ["As", 0.6343, 0.8897, 0.0348], ["As", 0.8643, 0.6245, 0.0414], ["Ga", 0.0075, 0.2548, 0.9996], ["Ga", 0.2473, 0.0044, 0.0091], ["Ga", 0.9455, 0.7758, 0.0031], ["Ga", 0.3045, 0.4534, 0.9916], ["Ga", 0.4828, 0.2494, 0.0104], ["Ga", 0.7551, 0.0299, 0.991], ["Ga", 0.5367, 0.7202, 0.0089], ["Ga", 0.7271, 0.5221, 0.0004], ["O", 0.2561, 0.4074, 0.6671], ["O", 0.6287, 0.4158, 0.7433], ["B", 0.7032, 0.513, 0.5858], ["O", 0.4818, 0.6153, 0.8471], ["B", 0.2032, 0.9232, 0.7788], ["Ga", 0.2553, 0.4955, 0.519], ["O", 0.4284, 0.0416, 0.7067], ["O", 0.886, 0.3319, 0.9749], ["B", 0.6553, 0.8473, 0.4732], ["O", 0.6185, 0.7462, 0.8158], ["Ga", 0.3579, 0.8962, 0.6908], ["O", 0.7473, 0.5676, 0.5559], ["O", 0.4089, 0.9117, 0.8178], ["B", 0.5856, 0.0014, 0.5145], ["O", 0.3996, 0.7076, 0.9171], ["O", 0.2137, 0.0129, 0.6298], ["O", 0.0748, 0.3115, 0.656], ["B", 0.8693, 0.6112, 0.9346], ["B", 0.3439, 0.8029, 0.9012], ["B", 0.8822, 0.398, 0.9446], ["Ga", 0.4391, 0.8997, 0.4572], ["B", 0.1969, 0.3087, 0.6505], ["N", 0.7208, 0.1396, 0.4383], ["O", 0.5875, 0.272, 0.9378], ["O", 0.3355, 0.7432, 0.7107], ["B", 0.5651, 0.2578, 0.6625], ["B", 0.6231, 0.8241, 0.557], ["O", 0.3449, 0.3368, 0.7395], ["B", 0.8748, 0.5382, 0.6262], ["N", 0.98, 0.7212, 0.536], ["O", 0.237, 0.5038, 0.9473], ["O", 0.9408, 0.4735, 0.651], ["O", 0.9235, 0.3897, 0.9103], ["O", 0.022, 0.8621, 0.9286], ["Ga", 0.0828, 0.7094, 0.6183], ["Ga", 0.4956, 0.7578, 0.6247], ["Ga", 0.7607, 0.7203, 0.7932], ["B", 0.7034, 0.7627, 0.6671], ["B", 0.4009, 0.0994, 0.5016], ["O", 0.0749, 0.066, 0.4231], ["O", 0.7618, 0.7922, 0.4653], ["B", 0.709, 0.4892, 0.7618], ["B", 0.641, 0.0508, 0.4487], ["B", 0.9704, 0.7767, 0.504], ["O", 0.4256, 0.8787, 0.6463], ["O", 0.8772, 0.9041, 0.976], ["B", 0.5851, 0.6739, 0.843], ["O", 0.0261, 0.5638, 0.7853], ["O", 0.8221, 0.5126, 0.9524], ["B", 0.4129, 0.935, 0.7811], ["Ga", 0.3399, 0.1926, 0.7114], ["O", 0.3287, 0.2004, 0.502], ["B", 0.1124, 0.0797, 0.7409], ["B", 0.2724, 0.1141, 0.6323], ["O", 0.1534, 0.6503, 0.4162], ["O", 0.8715, 0.8641, 0.414], ["B", 0.0968, 0.6571, 0.5416], ["O", 0.99, 0.7441, 0.7001], ["O", 0.8554, 0.6378, 0.899], ["O", 0.5025, 0.5424, 0.4356], ["O", 0.803, 0.3739, 0.4689], ["O", 0.8309, 0.6306, 0.834], ["Ga", 0.9262, 0.8511, 0.666], ["B", 0.0915, 0.6172, 0.7609], ["O", 0.2001, 0.8907, 0.8148], ["B", 0.1443, 0.3755, 0.5822], ["B", 0.0169, 0.3951, 0.636], ["O", 0.4001, 0.6207, 0.6139], ["O", 0.1354, 0.1387, 0.0067], ["O", 0.7814, 0.8279, 0.6471], ["B", 0.9498, 0.9429, 0.9462], ["O", 0.3102, 0.9242, 0.76], ["O", 0.9573, 0.4974, 0.4412], ["B", 0.151, 0.9243, 0.648], ["O", 0.7191, 0.1014, 0.9463], ["O", 0.1941, 0.8931, 0.6831], ["Ga", 0.6244, 0.2272, 0.5295], ["B", 0.6161, 0.5928, 0.437], ["O", 0.113, 0.7386, 0.7566], ["O", 0.2246, 0.3177, 0.6079], ["N", 0.1906, 0.2283, 0.4479], ["O", 0.5376, 0.0156, 0.4294], ["B", 0.6274, 0.1726, 0.9564], ["O", 0.5683, 0.9208, 0.5427], ["O", 0.4027, 0.3524, 0.4156], ["O", 0.2982, 0.3908, 0.4802], ["O", 0.6463, 0.6627, 0.409], ["O", 0.638, 0.0609, 0.7203], ["O", 0.6927, 0.5451, 0.4626], ["O", 0.0088, 0.1284, 0.7284], ["O", 0.1489, 0.5605, 0.7302], ["B", 0.8625, 0.8334, 0.45], ["B", 0.2646, 0.2649, 0.4775], ["O", 0.9634, 0.8339, 0.4734], ["B", 0.4977, 0.3579, 0.943], ["Ga", 0.3224, 0.5557, 0.6527], ["Ga", 0.9066, 0.4951, 0.8112], ["O", 0.4953, 0.4446, 0.9165], ["B", 0.2545, 0.9973, 0.924], ["O", 0.9536, 0.0551, 0.9372], ["B", 0.5287, 0.0261, 0.7301], ["Ga", 0.8298, 0.1903, 0.4757], ["O", 0.5455, 0.7408, 0.5743], ["O", 0.6209, 0.2748, 0.5765], ["N", 0.2482, 0.054, 0.9595], ["B", 0.7027, 0.1244, 0.6949], ["Ga", 0.0633, 0.1326, 0.9078], ["O", 0.5845, 0.4795, 0.5861], ["B", 0.1843, 0.5914, 0.9331], ["O", 0.5962, 0.3692, 0.4866], ["O", 0.9192, 0.6424, 0.6112], ["Ga", 0.4932, 0.41, 0.7204], ["O", 0.3686, 0.86, 0.4119], ["O", 0.1446, 0.6515, 0.5759], ["N", 0.0521, 0.8661, 0.6316], ["O", 0.1473, 0.6111, 0.5113], ["O", 0.5522, 0.7881, 0.4703], ["B", 0.6538, 0.6828, 0.7284], ["O", 0.104, 0.9692, 0.7602], ["O", 0.7672, 0.4945, 0.6175], ["N", 0.4201, 0.3507, 0.9748], ["O", 0.5139, 0.9728, 0.7637], ["O", 0.6298, 0.632, 0.9805], ["B", 0.9648, 0.3396, 0.8766], ["N", 0.6551, 0.9729, 0.4824], ["N", 0.4, 0.5426, 0.7017], ["O", 0.9885, 0.1909, 0.4699], ["O", 0.6158, 0.6992, 0.6509], ["O", 0.8209, 0.1362, 0.7002], ["O", 0.4046, 0.549, 0.5256], ["B", 0.1691, 0.1452, 0.9697], ["B", 0.305, 0.8699, 0.8339], ["Ga", 0.258, 0.4538, 0.7188], ["O", 0.5314, 0.6981, 0.7269], ["O", 0.2535, 0.1949, 0.6623], ["N", 0.5183, 0.1106, 0.515], ["O", 0.0415, 0.4094, 0.5984], ["B", 0.9137, 0.0728, 0.7132], ["O", 0.3079, 0.8057, 0.8648], ["B", 0.7821, 0.6381, 0.8687], ["Ga", 0.4518, 0.4123, 0.4635], ["Ga", 0.4735, 0.5864, 0.5677], ["O", 0.7187, 0.7541, 0.705], ["O", 0.3485, 0.1551, 0.6054], ["B", 0.6958, 0.43, 0.474], ["O", 0.5814, 0.1388, 0.9902], ["O", 0.9688, 0.4124, 0.8473], ["O", 0.4185, 0.3483, 0.584], ["O", 0.7748, 0.19, 0.5214], ["O", 0.1797, 0.3878, 0.5481], ["Ga", 0.9694, 0.8326, 0.7457], ["O", 0.1836, 0.6462, 0.6556], ["B", 0.038, 0.7446, 0.931], ["O", 0.4892, 0.2667, 0.6935], ["O", 0.1897, 0.0398, 0.8951], ["Ga", 0.4695, 0.5824, 0.8961], ["O", 0.919, 0.9526, 0.7083], ["O", 0.3574, 0.9951, 0.4875], ["Ga", 0.1556, 0.7216, 0.7023], ["Ga", 0.8417, 0.6942, 0.5656], ["O", 0.8641, 0.3436, 0.4071], ["O", 0.6563, 0.1802, 0.6645], ["O", 0.0022, 0.2276, 0.8739], ["O", 0.7411, 0.8141, 0.5566], ["B", 0.3408, 0.2722, 0.5967], ["B", 0.88, 0.4092, 0.4376], ["B", 0.5472, 0.3465, 0.5957], ["N", 0.7134, 0.6143, 0.7553], ["O", 0.3268, 0.8987, 0.9233], ["B", 0.4268, 0.6616, 0.7144], ["O", 0.7866, 0.4343, 0.7849], ["O", 0.8629, 0.8335, 0.7809], ["N", 0.1319, 0.6813, 0.9181], ["O", 0.2159, 0.1335, 0.7373], ["O", 0.5444, 0.3363, 0.6356], ["B", 0.0794, 0.1586, 0.4475], ["O", 0.9482, 0.6831, 0.9542], ["O", 0.1091, 0.2283, 0.9498], ["O", 0.6641, 0.6521, 0.874]]}, "definitions": "The barrier for holes is the channel's valence edge less the insulator's, and that for electrons is the insulator's conduction edge less the channel's. By our own rule, the glass's valence edge passes over one filled level for every 20 anions, which in oxides usually puts it 0.2 to 0.7 eV under the highest, and with nitrogen can put it further. Its conduction edge passes over up to as many empty levels that are spread over fewer than ten atoms.", "run_times": ["r²SCAN and HSE06 on the channel's crystal in our DFT code (8 atoms): 46 s on 16 vCPUs (Intel Xeon).", "melt, quench and vibrations of the glass with PET-MAD, 6 runs (131 atoms): 2,959 to 3,102 s each on 4 vCPUs (AMD EPYC).", "r²SCAN relaxation of the glass in our DFT code, 6 runs (131 atoms): 230 to 887 s each on 16 vCPUs (AMD EPYC, Intel Xeon).", "levels of the glass in our DFT code, once with HSE06 and twice with dielectric-dependent PBE0, 6 runs (131 atoms): 366 to 806 s each on 16 vCPUs (AMD EPYC, Intel Xeon).", "melt and quench of the insulator on the channel with PET-MAD, 10 runs (267 atoms): 1,077 to 2,590 s each on 16 vCPUs (AMD EPYC).", "r²SCAN relaxation of the stack in our DFT code, 10 runs (267 atoms): 258 to 478 s each on 16 vCPUs (AMD EPYC, Intel Xeon)."]}